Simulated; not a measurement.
{"formula": "CrTa2O5N", "space_group": "C2/m", "property": "magnetic ground state among collinear orders", "method": {"name": "r²SCAN+U (U = 1 eV on Cr)", "program": "dft", "known_error": "On oxides and halides with a U in our tests, it told rightly whether a magnet has a net moment or is an antiferromagnet in 158 of 184, missed measured ordered moments by 0.3 μB on average, and gave an order to 10 of 11 that really have none. Its competing phases and elements may have used any of our builds. Put on one zero, their energies agreed within 0.13 meV per atom in nine of ten, but about one magnetic run in fifty ended in another state."}, "notes": ["The moments are spins alone, and a site's is that within a sphere whose radius is about 0.4 of its atom's shortest bond.", "A label such as Cr1 counts that element's sites, in the structure's order.", "The values with spin–orbit coupling rest on a further run, with no atom moved and the spins started along c. All the others leave it out.", "In our tests on oxides, the gap in r²SCAN with a U missed measured ones by 0.5 eV on average, and was about as often too wide as too narrow."], "caution": "Some of these results are doubtful; see the notes after them.", "structure": {"cell": {"a": 6.678, "b": 6.645, "c": 9.126, "beta": 90.36}, "sites": [["Cr", "2a", 0, 0, 0], ["Cr", "2d", 0, 0.5, 0.5], ["Ta", "4i", 0.0087, 0, 0.3264], ["Ta", "4i", 0.486, 0, 0.1687], ["O", "4g", 0, 0.3062, 0], ["O", "4i", 0.1965, 0, 0.4982], ["O", "4i", 0.1958, 0, 0.8303], ["O", "8j", 0.0037, 0.3045, 0.3341], ["N", "4i", 0.1985, 0, 0.1682]], "relaxed_in": "r²SCAN+U (U = 1 eV on Cr)", "starting_structure": "a calculated one from the Alexandria database"}, "values": {"magnetic_order": "antiferromagnetic", "kind_of_order_is_decided_in_this_method": true, "net_moment_μB_per_formula_unit": 0.0, "site_moments_μB": {"Cr1": [2.44, -2.44], "Cr2": [2.45, -2.45]}, "with_spin_orbit": {"sizes_of_spin_moments_μB": {"Cr": 2.44}}, "without_it_on_the_same_k_points": {"sizes_of_spin_moments_μB": {"Cr": 2.45}}, "list_of_orders": [{"order": "the ground state's order (spins opposed in half of the Cr1–Cr1 pairs at 4.71 Å, 2/3 of the Cr1–Cr2 pairs at 5.64 Å and none at 5.67 Å)", "energy_meV_per_magnetic_atom": -5.1}, {"order": "spins opposed in half of the Cr1–Cr1 pairs at 4.71 Å, half of the Cr1–Cr2 pairs at 5.64 Å and half at 5.67 Å", "energy_meV_per_magnetic_atom": -4.7}, {"order": "spins opposed in half of the Cr1–Cr1 pairs at 4.71 Å, 1/3 of the Cr1–Cr2 pairs at 5.64 Å and all at 5.67 Å", "energy_meV_per_magnetic_atom": -4.5}, {"order": "spins opposed in all of the Cr1–Cr1 pairs at 4.71 Å, half of the Cr1–Cr2 pairs at 5.64 Å and half at 5.67 Å", "energy_meV_per_magnetic_atom": -0.6}, {"order": "parallel spins", "energy_meV_per_magnetic_atom": 0}]}, "ground_state": {"method": "r²SCAN+U", "program": "dft", "energy_above_hull_meV_per_atom": 53}, "notes_on_the_results": {"notes": ["By their coarse meshes of k-points, the list's energies can be several meV off.", "Another structure of this formula, one from the Materials Project in space group Pmn2_1, lies 11 meV per atom below the crystal.", "Spins are opposed in half of the Cr1–Cr1 pairs at 4.71 Å and in half of the Cr2–Cr2 pairs at 4.71 Å. The spins form alternating (111) layers, 4.2 Å apart.", "This is the lowest state found from ten collinear starts. The list's distances and energies, per Cr, are from rougher runs with fewer k-points, on the structure relaxed from parallel spins. With the full k-points, and relaxed only where that promised a gain, this state lies 5.0 meV per Cr below parallel spins. Relaxing this order promised next to no gain, so its structure is the one to which the parallel start relaxed. The list leaves out further states, from −3.1 up."]}}